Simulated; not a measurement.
{"formula": "Sr2Bi2O5", "space_group": "P2_1/m", "property": "point defect", "of": {"defect": "interstitial H"}, "method": {"name": "r²SCAN supercell at one k-point, searched from several starting structures in PBEsol, corrected for its size, and set against HSE06's band edges", "program": "VASP 6.6.1, with our DFT code for the band edges and the permittivity, and pydefect 0.10.1 for the correction"}, "notes": ["Charges from +1 to −1 were calculated, in a supercell of 54 atoms whose images lie 9.7 Å apart. There, at one mean-value k-point, away from Γ, VASP relaxed eleven defect structures with PBEsol, and then, with r²SCAN, the best at each charge that the defect held. A relaxation stops, often at its first step in the second functional, once it is predicted to gain under 4 meV more in the first or 8 meV in the second, and that gain is counted. One that runs out of steps may have up to 50 meV left. The size correction (after Kumagai and Oba) uses a static permittivity of 8.6 to 10.5 by axis.", "Only its likeliest places were calculated, so a lower one may have been missed. Only the nearest neighbours are listed, so longer bonds may be left out. In such a compound of Bi, HSE06's gap may be too wide as well as too narrow, and the levels' depths err with it. The edges' error also passes into the formation energies of charged states, and of those with a shallow or localised carrier."], "caution": "Some of these results are doubtful; see the notes after them.", "structure": {"cell": {"a": 7.433, "b": 6.186, "c": 7.666, "beta": 104.49}, "sites": [["Sr", "2e", 0.1058, 0.25, 0.1495], ["Sr", "2e", 0.1325, 0.25, 0.6579], ["Bi", "2e", 0.617, 0.25, 0.0364], ["Bi", "2e", 0.6333, 0.25, 0.5256], ["O", "2e", 0.5162, 0.25, 0.7518], ["O", "4f", 0.1719, 0.5106, 0.4091], ["O", "4f", 0.1865, 0.5106, 0.9276]], "relaxed_in": "r²SCAN", "starting_structure": "a calculated one from the Materials Project"}, "values": {"host_band_gap_eV": 3.21, "stable_charges": null, "transition_levels": [{"charges": "+1/0", "above_valence_band_eV": null, "below_conduction_band_eV": null}, {"charges": "0/-1", "above_valence_band_eV": null, "below_conduction_band_eV": null}], "formation_energy_with_fermi_level_at_valence_band_top_eV": {"+1": -1.13, "0": null, "-1": 4.1}, "formation_energy_with_fermi_level_in_mid_gap_eV": null, "growth_for_these_energies": {"favours_the_defect": "most", "chemical_potentials_from_elements_at_0_K_eV": {"H": -0.71}, "in_equilibrium_with": ["H₂ gas at 1000 K and 1 bar"]}, "unpaired_electrons": {"+1": 0, "0": 1, "-1": 0}}, "ground_state": {"method": "r²SCAN", "program": "our DFT code", "energy_above_hull_meV_per_atom": 0, "magnetic_order": "none"}, "notes_on_the_results": {"notes": ["Aligned by the mean electrostatic potential, HSE06's valence-band top lies 0.42 eV below r²SCAN's, and its conduction-band bottom 0.13 eV above r²SCAN's, whose gap is 2.66 eV with the supercell's settings. These values leave out spin–orbit coupling, which narrows the ground state's gap by 0.06 eV. Unless it is said below, a deep level stays put while those edges move, so its depth changes by that edge's shift.", "The charges' crossing (+1/−1) lies 2.61 eV above the valence-band top.", "At a charge of +1, it has 1 O at 0.99 Å. At a charge of −1, it has 2 Bi at 2.16 Å, 2 O at 2.58 to 2.61 Å and 4 Sr at 2.85 to 3.09 Å. At a charge of 0 the defect has the localised electron. 38% of its orbital is on one Bi, with 11% on another Bi and 20% in all on three O, up to 4.8 Å away. The first Bi's 3 bonds to O, of 2.04 to 2.19 Å, lengthen by between 0.04 and 0.16 Å. The Bi moves 0.28 Å relative to those neighbours.", "The following capture's numbers are only for information, and aren't settled, since the energy of one of its two charges isn't. At a charge of 0 the defect can capture a hole from the valence-band top, which frees 2.39 eV. The atoms then move, by 4.0 amu^½ Å in mass-weighted distance, and give 0.76 eV to phonons, so the emission peaks at 1.63 eV. Of that relaxation, 0.23 eV is the correction for the cell's size, mostly for the ions' polarisation beyond it. The motion and its forces are only those within the cell. By the forces that set off that motion, the phonons' mean energy is 46 meV, and so the Huang–Rhys factor is 16. That makes the band 0.44 eV wide at half its height in the cold, and 0.52 eV at 300 K. The two states' parabolas cross 0.87 eV up, which is the classical barrier to capture without light. Any error in HSE06's gap passes into these energies.", "At a charge of 0 the electron is loosely trapped. In our tests such ones came out up to 1.1 eV deeper than in HSE06, so that charge's energy and levels aren't settled. That charge may be the lowest in mid-gap, so the energy there isn't settled.", "These numbers aren't settled, and are only for information. The charges that came out stable are +1, 0 and −1. With the Fermi level at the valence-band top, the formation energy came out at 1.25 eV at a charge of 0. A localised carrier's energy is from an orbital of the distorted cell without it, and moves with its band edge from r²SCAN to HSE06. Counted from the valence-band top, the runs put the level (+1/0) at 2.39 eV and the level (0/−1) at 2.84 eV. In mid-gap the formation energy came out at 0.48 eV.", "H₂ is taken as no richer than at 1000 K and 1 bar, and all else is at 0 K. Steam and hydrogen's other gaseous compounds are counted only as solids at 0 K, so in a crystal that hydrogen reduces easily the true formation energy is higher. With the Fermi level less than 1.13 eV above the valence-band top its energy is below zero, so it would form until it had pushed the Fermi level back.", "The remaining notes are on the crystal's structure and ground state.", "Without spin–orbit coupling, a wide gap in r²SCAN of an oxide of Bi is typically within about 10% of the measured edge of absorption."], "on_the_method": {"known_error": "This sort of defect wasn't checked systematically, but donors' levels deeper than 0.1 eV were 0.4 eV from measured ones on average, and anion vacancies' 0.6 eV; formation energies were 0.5 eV off for Schottky and Frenkel pairs, nearly all in halides, and a like calculation of neutral oxygen vacancies was 0.8 eV off."}}, "run_times": {"this_property": ["Our DFT code, r²SCAN single point (18 atoms, 24 k-points): 19 s on 4 vCPUs (Intel Xeon Platinum 8259CL).", "Our DFT code, HSE06 single point with band energies (18 atoms, 24 k-points, bands at 3 k-points): 1.8 min on 16 vCPUs (AMD EPYC).", "Our DFT code, r²SCAN single point with band energies (18 atoms, 75 k-points, bands at 4 k-points): 19 s on 4 vCPUs (AMD EPYC).", "Our DFT code, r²SCAN DFPT Γ-point phonons, permittivity and Born charges with their ground state (18 atoms, 48 k-points, further k-points of its own for the field's response): 92 s on 16 vCPUs (AMD EPYC).", "pydefect, finite-size charge corrections, 14 runs: 2 to 4 s each on 4 vCPUs (AMD EPYC), summing to 37 s.", "Its runs, timed or not, include those on the perfect crystal, and any on an element, but not those behind its hull of competing phases."]}}